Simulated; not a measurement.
{"formula": "CoOF3", "space_group": "C2/m", "property": "band gap", "method": {"name": "HSE06, without phonons or spin–orbit coupling", "program": "dft", "known_error": "In our tests on 44 magnetic insulators of 3d metals, HSE06 missed the measured gap, mostly an edge of absorption, by 0.7 eV on average, and was usually too wide."}, "notes": ["Whether the gap is direct is judged in the zone of the magnetic cell, which is twice as large as the crystal's primitive cell and folds its bands.", "Excitations within a partly filled d shell can absorb light far below this gap.", "The remaining notes are on the crystal's structure and ground state.", "A non-collinear magnetic order, of which none was calculated, may be lower.", "r²SCAN+U+rVV10 can choose the wrong magnetic order, or give one to a crystal that really has none."], "caution": "The crystal's structure or ground state is in some doubt; see the notes after the results.", "structure": {"cell": {"a": 9.242, "b": 5.518, "c": 4.82, "beta": 108.19}, "sites": [["Co", "4i", 0.1682, 0, 0.493], ["O", "4i", 0.4507, 0, 0.3834], ["F", "4i", 0.0485, 0, 0.7512], ["F", "8j", 0.1911, 0.2647, 0.2537]], "relaxed_in": "r²SCAN+U+rVV10 (U = 2.3 eV on Co)", "starting_structure": "a calculated one from the Alexandria database"}, "values": {"band_gap_eV": 2.78, "gap_type": "indirect", "least_direct_gap_eV": 2.82, "sizes_of_the_largest_moments_within_atomic_spheres_μB": {"Co": 3.16, "O": 0.56, "F": 0.21}}, "ground_state": {"method": "r²SCAN+U+rVV10", "program": "dft", "energy_above_hull_meV_per_atom": 138, "band_gap_eV": 1.15, "magnetic_order": "antiferromagnetic", "kind_of_order_is_decided_in_this_method": false}, "notes_on_the_results": {"notes": ["The remaining notes are on the crystal's structure and ground state.", "The crystal holds O₂ or O₃ units that are hardly reduced. They gain from oxygen's fitted energy without having reacted, so it looks more stable than it is."]}, "run_times": {"this_property": ["HSE06 single point with band energies (20 atoms, 36 k-points, bands at 8 k-points, spin-polarised): 49 s on 16 vCPUs (AMD EPYC)."]}}